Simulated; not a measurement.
{"material": "YGa₆ on N-terminated diamond(001)", "family": "contacts to diamond", "design": {"semiconductor": "diamond", "face": "(001)", "contact": "YGa6", "termination": "N"}, "name": "YGa₆ on N-terminated diamond(001)", "semiconductor": "diamond", "semiconductor_face": "(001)", "contact": "YGa6", "contact_structure": "relaxed from COD 1523759", "contact_space_group": "P4/nbm", "spin": "none, so any magnetic order is left out", "terminating_element": "N", "segregated_element": null, "method": "Periodic cells of alternating semiconductor and contact, each with two interfaces and its own orientation of the contact, which takes the strain. The learned potential PET-MAD chose each cell's endings and arrangement. Our DFT code then relaxed all but the semiconductor's middle in r²SCAN (PAW, 480 eV). A barrier joins r²SCAN's Fermi level to the bulk's HSE06 band edges through the electrostatic potential in that middle, with spin–orbit coupling in the valence edge. It and the interface energy are means of the cell's two interfaces. The interface energy is against the bulk semiconductor and the strained contact, whose strain energy is the learned potential's, at the chemical potentials given, which are in the middle of any range that is left free, and against the pure element for any added atoms. That with no reservoir has each cell at the potentials that favour it least, of those that the two crystals allow. A relaxation has settled once its forces are under 0.12 eV/Å and the next step promises under 0.03 eV, or once they are under 0.35 eV/Å and two steps have gained under 0.03 eV.", "check_against_measurements": {"summary": "This method failed its comparison with measurements on such contacts. Against published hole barriers of 38 contacts on bare or terminated diamond, it was 0.62 eV off (root mean square), and 0.31 eV too high on average. The difference between two contacts or terminations was 0.66 eV off, which ties with the 0.67 eV of predicting none. Compounds and interface energies are unchecked. That comparison came before terminated faces were made to keep their order, and a rerun of most of those cases was no better. The calculated gap is 5.30 eV, against a measured 5.47 (as quoted by Baumann and Nemanich, Journal of Applied Physics 83, 2072, 1998). So these values are this method's, and aren't known to be a real contact's.", "properties": {}}, "notes": ["with one cell, the barrier is that of the arrangement found, and another search could give a different one", "every interface is clean and at 0 K; the search lets the outer 3 to 4 Å of each crystal mix, which for a reactive metal can take up most or all of the contact, as that may be only 11 Å thick", "the search is short and can miss the lowest arrangement, and the barriers have no image lowering or band bending", "the k-mesh is shifted to leave out the zone's centre, so states at a band's very edge aren't sampled; a negative barrier means that the Fermi level lies in the band, and its size is rough", "VASP supplied the band edges' small steps from the k-mesh to the true extrema, and the spin–orbit shift", "each face has one terminating atom for each of its outer atoms, and the search favoured arrangements that keep that layer on it under the contact"], "electron_barrier_eV": 3.44, "hole_barrier_eV": 1.85, "hse06_band_gap_eV": 5.3, "interface_energy_J_per_m2": 2.07, "interface_energy_with_no_reservoir_J_per_m2": 2.69, "values_are": "means over the cells", "cells_without_a_result": 0, "barrier_standard_error_eV": 0.17, "barrier_standard_error_is": "from the 0.17 eV by which such a contact's cells usually scatter", "chemical_potentials_against_the_elements_eV": {"C": 0.0, "Y": -1.23, "Ga": -0.2}, "cells": [{"contact_face": "(001)", "contact_strains_percent": [-5.1, -5.1], "area_angstrom2": 31.7, "formula": "C105Ga24N10Y6", "electron_barrier_eV": 3.44, "hole_barrier_eV": 1.85, "interface_energy_J_per_m2": 2.07, "k_mesh": [6, 6, 1], "largest_force_eV_per_angstrom": 0.249, "relaxation_settled": true, "thickest_mixed_layer_angstrom": 0.0, "contact_atoms": 30, "contact_atoms_over_3.6_angstrom_from_the_semiconductors": 26, "structure_from_the_learned_potential": {"lattice_angstrom": [[2.518, 5.035, 0.0], [-5.035, 2.518, 0.0], [1.652, -2.471, 39.342]], "species": ["Ga", "Ga", "Ga", "Ga", "Ga", "Ga", "Y", "Y", "N", "N", "N", "N", "N", "C", "C", "C", "C", "C", "C", "C", "C", "C", "C", "C", "C", "C", "C", "C", "C", "C", "C", "C", "C", "C", "C", "C", "C", "C", "C", "C", "C", "C", "C", "C", "C", "C", "C", "C", "C", "C", "C", "C", "C", "C", "C", "C", "C", "C", "C", "C", "C", "C", "C", "C", "C", "C", "C", "C", "C", "C", "C", "C", "C", "C", "C", "C", "C", "C", "C", "C", "C", "C", "C", "C", "C", "C", "C", "C", "C", "C", "C", "C", "C", "C", "C", "C", "C", "C", "C", "C", "C", "C", "C", "C", "C", "C", "C", "C", "C", "C", "C", "C", "C", "C", "C", "C", "C", "C", "N", "N", "N", "N", "N", "Y", "Y", "Ga", "Ga", "Ga", "Ga", "Ga", "Ga", "Ga", "Ga", "Ga", "Ga", "Ga", "Ga", "Y", "Y", "Ga", "Ga", "Ga", "Ga", "Ga", "Ga"], "cartesian_positions_angstrom": [[-1.795, 4.917, -15.613], [1.017, 4.137, -15.466], [-2.602, 2.375, -15.252], [-0.013, 1.342, -15.16], [-2.027, 6.631, -13.778], [-0.698, 3.45, -13.762], [-1.641, 0.925, -12.303], [-3.418, 3.989, -12.246], [0.04, 2.46, -10.649], [-0.033, 0.071, -10.642], [-2.515, 2.501, -10.649], [-0.049, 5.008, -10.59], [-2.476, 5.056, -10.588], [-0.012, 3.749, -9.83], [-2.522, 6.318, -9.832], [-0.017, 6.281, -9.784], [-0.004, 1.267, -9.772], [-2.498, 3.778, -9.781], [1.248, 3.77, -8.905], [-1.27, 6.309, -8.897], [-1.252, 3.756, -8.883], [-1.267, 1.262, -8.872], [-3.769, 3.773, -8.878], [-1.267, 5.035, -8.015], [1.258, 2.514, -8.009], [-3.78, 2.517, -8.004], [1.251, 5.028, -8.015], [-1.26, 2.514, -7.994], [-0.006, -0.007, -7.117], [-0.006, 5.029, -7.124], [-2.524, 5.03, -7.117], [-2.522, 2.516, -7.111], [0.002, 2.508, -7.11], [-2.517, 6.289, -6.226], [-2.514, 3.773, -6.226], [0.004, 1.248, -6.22], [0.001, 3.771, -6.232], [-2.512, 1.252, -6.233], [-1.256, 3.776, -5.339], [-3.77, 3.773, -5.332], [1.258, 3.776, -5.34], [-1.253, 6.289, -5.346], [-1.26, 1.259, -5.336], [-3.776, 2.508, -4.45], [-1.259, 5.035, -4.45], [1.26, 5.035, -4.45], [-1.26, 2.518, -4.449], [1.26, 2.519, -4.45], [0.0, 5.036, -3.561], [-2.518, 2.518, -3.561], [-2.518, 5.036, -3.561], [0.0, 0.0, -3.561], [0.0, 2.518, -3.561], [0.0, 6.294, -2.67], [-2.518, 3.777, -2.67], [-2.518, 6.294, -2.67], [0.0, 1.259, -2.67], [0.0, 3.777, -2.67], [1.259, 3.777, -1.78], [-1.259, 1.259, -1.78], [-1.259, 3.777, -1.78], [-1.259, 6.294, -1.78], [-3.777, 3.777, -1.78], [1.259, 5.036, -0.89], [-1.259, 2.518, -0.89], [-1.259, 5.036, -0.89], [-3.777, 2.518, -0.89], [1.259, 2.518, -0.89], [-2.518, 5.036, 0.0], [0.0, 0.0, 0.0], [0.0, 2.518, 0.0], [0.0, 5.036, 0.0], [-2.518, 2.518, 0.0], [-2.518, 6.294, 0.89], [0.0, 1.259, 0.89], [0.0, 3.777, 0.89], [-2.518, 1.259, 0.89], [-2.518, 3.777, 0.89], [-1.259, 3.777, 1.78], [-1.259, 6.294, 1.78], [-3.777, 3.777, 1.78], [1.259, 3.777, 1.78], [-1.259, 1.259, 1.78], [-1.259, 5.036, 2.67], [-3.777, 2.518, 2.67], [1.259, 2.518, 2.67], [1.259, 5.036, 2.67], [-1.259, 2.518, 2.67], [0.0, 2.518, 3.561], [0.0, 5.036, 3.561], [-2.518, 2.518, 3.561], [-2.518, 5.036, 3.561], [0.0, 0.0, 3.561], [0.001, 3.777, 4.451], [-0.005, 1.26, 4.448], [-2.527, 3.776, 4.449], [-2.515, 1.256, 4.447], [-2.519, 6.297, 4.45], [-1.262, 3.775, 5.328], [-1.256, 6.295, 5.329], [-3.786, 3.778, 5.337], [-1.26, 1.262, 5.342], [1.257, 3.783, 5.341], [-1.256, 5.035, 6.217], [-3.775, 2.516, 6.223], [-1.258, 2.52, 6.233], [1.256, 2.525, 6.228], [1.255, 5.038, 6.24], [-2.524, 2.514, 7.102], [-2.511, 5.04, 7.091], [-0.022, 5.027, 7.119], [-5.02, 2.525, 7.114], [0.0, 2.515, 7.128], [-2.522, 6.308, 8.005], [0.008, 6.28, 8.008], [-2.514, 3.78, 7.998], [-0.024, 3.781, 8.056], [0.028, 1.251, 8.056], [1.239, 3.823, 8.813], [-1.234, 1.229, 8.81], [-1.26, 6.298, 8.878], [-3.709, 3.813, 8.86], [-1.324, 3.737, 8.872], [-2.824, 5.388, 10.508], [-2.234, 2.104, 10.532], [-0.43, 4.37, 11.982], [0.452, 0.741, 11.983], [-2.433, 3.664, 13.496], [0.322, 2.668, 13.7], [-1.392, 6.304, 13.501], [1.18, 5.405, 13.672], [-2.034, 6.159, 15.897], [1.095, 5.726, 16.097], [0.384, 2.758, 16.204], [-2.32, 3.412, 16.01], [-4.303, 3.117, 17.555], [-0.585, 4.668, 17.579], [-3.112, 5.714, 18.793], [-1.702, 2.09, 18.759], [-4.302, 3.032, 20.03], [-0.413, 4.754, 20.046], [-0.082, 6.591, 21.809], [1.807, 4.322, 21.702], [-2.44, 4.172, 21.373], [-0.081, 2.535, 21.262]]}, "structure_relaxed_in_r2scan": {"lattice_angstrom": [[2.518, 5.035, 0.0], [-5.035, 2.518, 0.0], [1.8, -2.488, 39.243]], "species": ["Ga", "Ga", "Ga", "Ga", "Ga", "Ga", "Y", "Y", "N", "N", "N", "N", "N", "C", "C", "C", "C", "C", "C", "C", "C", "C", "C", "C", "C", "C", "C", "C", "C", "C", "C", "C", "C", "C", "C", "C", "C", "C", "C", "C", "C", "C", "C", "C", "C", "C", "C", "C", "C", "C", "C", "C", "C", "C", "C", "C", "C", "C", "C", "C", "C", "C", "C", "C", "C", "C", "C", "C", "C", "C", "C", "C", "C", "C", "C", "C", "C", "C", "C", "C", "C", "C", "C", "C", "C", "C", "C", "C", "C", "C", "C", "C", "C", "C", "C", "C", "C", "C", "C", "C", "C", "C", "C", "C", "C", "C", "C", "C", "C", "C", "C", "C", "C", "C", "C", "C", "C", "C", "N", "N", "N", "N", "N", "Y", "Y", "Ga", "Ga", "Ga", "Ga", "Ga", "Ga", "Ga", "Ga", "Ga", "Ga", "Ga", "Ga", "Y", "Y", "Ga", "Ga", "Ga", "Ga", "Ga", "Ga"], "cartesian_positions_angstrom": [[-1.987, 4.852, -15.566], [1.006, 4.443, -15.417], [-2.439, 2.212, -15.257], [0.168, 1.367, -15.179], [-1.932, 6.726, -13.811], [-0.617, 3.425, -13.83], [-1.518, 0.97, -12.306], [-3.239, 4.192, -12.494], [0.031, 2.453, -10.673], [-0.034, 0.028, -10.648], [-2.524, 2.52, -10.67], [-0.052, 5.026, -10.61], [-2.466, 5.034, -10.602], [-0.005, 3.753, -9.848], [-2.518, 6.302, -9.84], [-0.028, 6.297, -9.798], [0.002, 1.247, -9.802], [-2.501, 3.767, -9.801], [1.256, 3.772, -8.917], [-1.274, 6.3, -8.895], [-1.253, 3.751, -8.902], [-1.267, 1.26, -8.89], [-3.775, 3.765, -8.892], [-1.26, 5.024, -8.02], [1.26, 2.513, -8.021], [-3.782, 2.514, -8.006], [1.254, 5.029, -8.02], [-1.258, 2.51, -8.007], [-0.006, -0.004, -7.115], [-0.001, 5.029, -7.124], [-2.519, 5.031, -7.122], [-2.52, 2.512, -7.114], [0.002, 2.512, -7.119], [-2.516, 6.289, -6.23], [-2.517, 3.772, -6.229], [0.0, 1.256, -6.23], [-0.003, 3.771, -6.233], [-2.517, 1.251, -6.23], [-1.258, 3.775, -5.338], [-3.778, 3.773, -5.34], [1.258, 3.771, -5.343], [-1.258, 6.289, -5.338], [-1.257, 1.257, -5.339], [-3.776, 2.514, -4.45], [-1.259, 5.032, -4.448], [1.259, 5.031, -4.452], [-1.26, 2.516, -4.449], [1.259, 2.513, -4.451], [0.0, 5.036, -3.561], [-2.518, 2.518, -3.561], [-2.518, 5.036, -3.561], [0.0, 0.0, -3.561], [0.0, 2.518, -3.561], [0.0, 6.294, -2.67], [-2.518, 3.777, -2.67], [-2.518, 6.294, -2.67], [0.0, 1.259, -2.67], [0.0, 3.777, -2.67], [1.259, 3.777, -1.78], [-1.259, 1.259, -1.78], [-1.259, 3.777, -1.78], [-1.259, 6.294, -1.78], [-3.777, 3.777, -1.78], [1.259, 5.036, -0.89], [-1.259, 2.518, -0.89], [-1.259, 5.036, -0.89], [-3.777, 2.518, -0.89], [1.259, 2.518, -0.89], [-2.518, 5.036, 0.0], [0.0, 0.0, 0.0], [0.0, 2.518, 0.0], [0.0, 5.036, 0.0], [-2.518, 2.518, 0.0], [-2.518, 6.294, 0.89], [0.0, 1.259, 0.89], [0.0, 3.777, 0.89], [-2.518, 1.259, 0.89], [-2.518, 3.777, 0.89], [-1.259, 3.777, 1.78], [-1.259, 6.294, 1.78], [-3.777, 3.777, 1.78], [1.259, 3.777, 1.78], [-1.259, 1.259, 1.78], [-1.259, 5.036, 2.67], [-3.777, 2.518, 2.67], [1.259, 2.518, 2.67], [1.259, 5.036, 2.67], [-1.259, 2.518, 2.67], [0.0, 2.518, 3.561], [0.0, 5.036, 3.561], [-2.518, 2.518, 3.561], [-2.518, 5.036, 3.561], [0.0, 0.0, 3.561], [-0.0, 3.776, 4.454], [0.003, 1.259, 4.452], [-2.517, 3.777, 4.449], [-2.515, 1.259, 4.45], [-2.515, 6.292, 4.449], [-1.258, 3.771, 5.341], [-1.256, 6.294, 5.334], [-3.773, 3.778, 5.339], [-1.256, 1.259, 5.342], [1.265, 3.772, 5.339], [-1.26, 5.035, 6.228], [-3.772, 2.518, 6.229], [-1.253, 2.511, 6.24], [1.259, 2.517, 6.238], [1.265, 5.032, 6.237], [-2.52, 2.507, 7.108], [-2.514, 5.042, 7.113], [-0.006, 5.015, 7.112], [-5.016, 2.523, 7.125], [0.008, 2.51, 7.134], [-2.511, 6.307, 8.027], [0.002, 6.263, 8.009], [-2.501, 3.782, 8.022], [-0.004, 3.771, 8.055], [0.022, 1.251, 8.076], [1.263, 3.831, 8.821], [-1.255, 1.226, 8.839], [-1.261, 6.266, 8.865], [-3.711, 3.794, 8.903], [-1.274, 3.74, 8.857], [-3.306, 5.636, 10.857], [-2.378, 2.265, 10.482], [-0.741, 4.531, 12.011], [0.256, 0.823, 12.044], [-2.659, 3.72, 13.512], [-0.019, 2.777, 13.71], [-1.546, 6.449, 13.497], [0.916, 5.517, 13.661], [-2.097, 6.002, 15.846], [1.213, 5.462, 16.102], [0.313, 2.67, 16.172], [-2.279, 3.334, 15.969], [-4.232, 3.091, 17.503], [-0.628, 4.647, 17.511], [-3.182, 5.752, 18.74], [-1.715, 2.038, 18.704], [-4.306, 3.055, 20.014], [-0.608, 4.757, 20.02], [-0.116, 6.758, 21.662], [1.55, 4.569, 21.525], [-2.608, 4.334, 21.385], [-0.139, 2.587, 21.229]]}}], "notes_on_the_results": {"notes": ["the search could add or remove atoms at the chemical potentials given, as if from a reservoir, and the interface energy includes what that gained; had the two crystals been their only source, with pure elements left over, the same cells would give 2.69 J/m², or less if those elements reacted in turn"]}, "run_times": ["structure search with the learned potential PET-MAD (145 atoms): 1,121 s on 16 vCPUs (Intel Xeon).", "r²SCAN relaxation in our DFT code (145 atoms): 314 s on 16 vCPUs (AMD EPYC).", "r²SCAN single point in our DFT code (145 atoms): 343 s on 16 vCPUs (AMD EPYC)."]}